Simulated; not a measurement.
{"formula": "C44H28", "space_group": "P-1", "property": "Bader charges", "method": {"name": "r²SCAN+rVV10, with Bader's analysis of the density", "program": "our DFT code", "known_error": "In our tests on over 100 crystals, our DFT code's and VASP's mean charges of an element differed by 0.01 e in the median, and by about 0.3 e at most, in perchlorates, where our DFT code's match a calculation with all the electrons."}, "notes": ["Sites are numbered by element in the order of the structure's list, and are given only where an element's atoms differ by 0.05 e or more.", "A Bader charge is not an oxidation state: in a salt it's usually smaller, and in an alloy it also counts how the atoms share the space.", "Our own script averages the atoms' charges, and gives any maximum of the density on a bond between two like atoms of a non-metal or metalloid to those atoms."], "caution": "The crystal's structure or ground state is in some doubt; see the notes after the results.", "values": {"mean_charges_e": {"C": -0.03, "H": 0.05}, "charges_of_unlike_sites_e": {"C1": -0.05, "C2": -0.03, "C3": -0.04, "C4": -0.04, "C5": -0.04, "C6": -0.01, "C7": -0.04, "C8": -0.03, "C9": -0.05, "C10": -0.05, "C11": -0.03, "C12": -0.04, "C13": -0.03, "C14": -0.05, "C15": -0.01, "C16": -0.05, "C17": -0.02, "C18": -0.03, "C19": -0.03, "C20": 0.0, "C21": -0.03, "C22": -0.02}, "mean_basin_volumes_Å3": {"C": 10.8, "H": 6.7}}, "structure": {"cell": {"a": 7.447, "b": 8.944, "c": 10.816, "alpha": 79.21, "beta": 74.28, "gamma": 83.75}, "sites": [["C", "2i", 0.0195, 0.1315, 0.3701], ["C", "2i", 0.0342, 0.9501, 0.8163], ["C", "2i", 0.0646, 0.0348, 0.2777], ["C", "2i", 0.1241, 0.7558, 0.6329], ["C", "2i", 0.1408, 0.3458, 0.6994], ["C", "2i", 0.181, 0.8385, 0.8193], ["C", "2i", 0.2139, 0.5419, 0.0166], ["C", "2i", 0.2101, 0.2649, 0.801], ["C", "2i", 0.2228, 0.3205, 0.5727], ["C", "2i", 0.2219, 0.7395, 0.7278], ["C", "2i", 0.2315, 0.4228, 0.1163], ["C", "2i", 0.2846, 0.8202, 0.9193], ["C", "2i", 0.289, 0.6795, 0.0103], ["C", "2i", 0.3197, 0.4434, 0.2098], ["C", "2i", 0.3603, 0.1571, 0.7778], ["C", "2i", 0.3727, 0.2133, 0.5486], ["C", "2i", 0.3861, 0.9242, 0.9501], ["C", "2i", 0.3852, 0.6992, 0.1024], ["C", "2i", 0.3961, 0.5811, 0.2045], ["C", "2i", 0.4328, 0.076, 0.8886], ["C", "2i", 0.4412, 0.1316, 0.6507], ["C", "2i", 0.4547, 0.8519, 0.0624], ["H", "2i", 0.0029, 0.9748, 0.1118], ["H", "2i", 0.023, 0.4279, 0.7196], ["H", "2i", 0.0953, 0.119, 0.4443], ["H", "2i", 0.1453, 0.5278, 0.9434], ["H", "2i", 0.1605, 0.6799, 0.5612], ["H", "2i", 0.1461, 0.2834, 0.9002], ["H", "2i", 0.1765, 0.9465, 0.2786], ["H", "2i", 0.1765, 0.3136, 0.1223], ["H", "2i", 0.1695, 0.384, 0.4929], ["H", "2i", 0.3329, 0.6507, 0.7304], ["H", "2i", 0.3303, 0.3494, 0.2873], ["H", "2i", 0.4385, 0.193, 0.4502], ["H", "2i", 0.4644, 0.5934, 0.2783], ["H", "2i", 0.4415, 0.9516, 0.3686]], "relaxed_in": "r²SCAN+rVV10", "starting_structure": "a measured one from the Crystallography Open Database"}, "ground_state": {"method": "r²SCAN+rVV10", "program": "our DFT code", "energy_above_hull_meV_per_atom": 176, "magnetic_order": "none"}, "notes_on_the_results": {"notes": ["The basins leave out 3% of the cell, where the density is under 0.001 electrons per bohr³.", "The remaining notes are on the crystal's structure and ground state.", "Its volume ends 5% smaller than in the measured structure from which it began. The calculation leaves out thermal and zero-point expansion.", "In our tests on crystals of molecules, so narrow a gap in r²SCAN+rVV10 was typically 25 to 40% narrower than HSE06's, which may itself be too narrow."]}, "run_times": {"this_property": ["Our DFT code, r²SCAN+rVV10 single point with Bader charges (72 atoms, 60 k-points): 51 s on 16 vCPUs (Intel Xeon)."]}}